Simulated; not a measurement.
{"formula": "AgGeNbO5", "space_group": "C2/c", "property": "surface energy and band edges", "of": {"face": "(1 0 0)", "termination": "O, with O at 0.62 Å and AgGeNbO at 1.24 Å beneath it as cut"}, "method": {"name": "r²SCAN on a slab, with HSE06 for the band edges that are marked so", "program": "dft", "known_error": "In our tests on ten faces, ionisation energies were on average 0.4 eV off in HSE06 and 0.8 in r²SCAN, and up to 1.1 and 1.7 too low (MgO), and seven faces' affinities 0.3 and 0.4 eV off on average, and up to 0.9 and 1.2; the surface energy is untested."}, "notes": ["The cut breaks 5.9 Ag–O (2.52 Å) and 5.9 Nb–O (1.98 Å) bonds per nm², for the two new faces together.", "The slab is bare and stoichiometric. A learned potential (PET-OMat) chose its cut and starting positions, from which r²SCAN relaxed it, with its middle held. A reconstruction may have been missed.", "The remaining notes are on the crystal's structure and ground state.", "r²SCAN puts Cu's and Ag's filled d levels too high, so such a compound's gap is typically 0.8 to 1.5 eV too narrow, and can close."], "caution": "Some of these results are doubtful; see the notes after them.", "structure": {"cell": {"a": 6.872, "b": 9.044, "c": 7.458, "beta": 114.95}, "sites": [["Ag", "4e", 0, 0.3287, 0.25], ["Ge", "4e", 0, 0.6853, 0.25], ["Nb", "4a", 0, 0, 0], ["O", "4e", 0, 0.0629, 0.25], ["O", "8f", 0.0988, 0.2029, 0.6147], ["O", "8f", 0.1987, 0.4327, 0.9109]], "relaxed_in": "r²SCAN", "starting_structure": "a calculated one from the Alexandria database", "slab": {"atoms": 96, "thickness_A": 18.7, "surface_cell": {"a": 7.46, "b": 9.04, "gamma": 90.0}}}, "values": {"surface_energy_J_per_m2": 0.76, "ionisation_energy_eV": 5.81, "electron_affinity_eV": 3.71, "ionisation_energy_hse06_eV": 6.67, "electron_affinity_hse06_eV": 3.39, "gap_at_face_eV": 2.11, "tensile_surface_stress_averaged_over_directions_N_per_m": 0.1, "outer_atoms_move_out_from_slab_middle_A": {"O": 0.41}}, "ground_state": {"method": "r²SCAN", "program": "dft", "energy_above_hull_meV_per_atom": 25, "magnetic_order": "none"}, "notes_on_the_results": {"notes": ["Relaxing moves Ag atoms by up to 2.9 Å, so the values are of a face that has rearranged, and may no longer end as it was cut.", "The surface energy isn't converged with thickness: a thinner slab gives 0.84 J/m².", "Relaxed in a learned potential, the crystal itself gains a little by distorting, which may have lowered this surface energy by up to 0.05 J/m².", "The surface stress isn't converged with thickness: a thinner slab gives 0.8 N/m."]}, "run_times": {"this_property": ["The learned potential PET-OMat, first guess at the structure, which DFT may not use (16 atoms): 13 s on 4 vCPUs (AMD EPYC).", "The learned potential PET-OMat, screening and relaxations of candidate slabs, 4 runs (at most 128 atoms): from 3.2 min (1 face) to 23 min (15 faces) on 16 vCPUs (AMD EPYC), summing to 36 min.", "r²SCAN relaxation in a fixed cell, 4 runs (cell with vacuum): from 31 s (64 atoms, 6 k-points, 10 steps) to 84 s (96 atoms, 6 k-points, 12 steps) on 16 vCPUs, summing to 3.5 min.", "r²SCAN single point, 17 runs: from 5 s (32 atoms, 30 k-points) to 9.2 min (128 atoms, 35 k-points, cell with vacuum) on 16 vCPUs, summing to 24 min.", "r²SCAN single point, 3 runs (16 atoms): from 18 s to 24 s (both of those: 60 k-points) on 4 vCPUs (Intel Xeon), summing to 61 s.", "r²SCAN single point with band energies, 2 runs (cell with vacuum): 35 s (64 atoms, 12 k-points, bands at 29 k-points) and 99 s (96 atoms, 9 k-points, bands at 14 k-points) on 16 vCPUs.", "r²SCAN single point with band energies, 2 runs (16 atoms, 45 k-points, bands at 1 k-point): 11 to 13 s each on 4 vCPUs (Intel Xeon).", "HSE06 single point with band energies (16 atoms, 45 k-points, bands at 3 k-points): 16 s on 16 vCPUs (AMD EPYC).", "HSE06 single point, 2 runs (cell with vacuum): 52 s (64 atoms, 4 k-points) and 1.8 min (48 atoms, 6 k-points) on 16 vCPUs.", "Together these used 18 vCPU-hours.", "These runs were for 5 cuts of its faces together."]}}